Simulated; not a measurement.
{"kind": "a ferroelectric domain wall's energy and its barrier to moving", "material": "SiC", "phase": "wurtzite (P6₃mc), whose non-polar parent has flat hexagonal layers. That phase is assumed, and needn't be the stable one, nor switch in practice", "condition": "a bulk crystal strained across its polar axis, by +4% in both directions, with c relaxed, as in a film", "wall": "180° wall on (11-20), the armchair inversion boundary", "method": "Plane-wave PAW DFT at 0 K, with no applied field and no zero-point energy, in our DFT code, whose builds are named with the runs below. The main method is r²SCAN+rVV10, on whose forces the structures were relaxed. The periodic cell has 60 sites and two walls, and is 24 Å long. Its first two vectors are the single domain's, and its third was free, under that domain's own stress, so that the energies are enthalpies. The two domains were joined at a plane and relaxed, from 3 starts. The learned potential PET-MAD then relaxed 15 shaken or shifted copies of one wall, and found no other low form that passed our tests. The step is a climbing elastic band of 7 images, on which one wall moves by 1.60 Å to its next like place, everywhere at once. PET-MAD relaxed 4 starting paths, and DFT 2 of them, with steps that the potential proposed. All that was done again in r²SCAN and PBEsol, each from its own relaxed crystal. The values in LDA and HSE06 are single points on the main method's structures, stretched to each one's own lattice, which tend to agree better than separate relaxations would. Our DFT code's energies are on a 4×4×1 k-mesh through Γ, where the relaxations had it shifted, at a cutoff of 390 eV. Its search for lower electronic states was on for each of those points, which were closed shells, without spin. A real wall moves far more easily, by small nuclei and with the help of heat.", "numerical_checks": "In a few early wurtzites and PbTiO₃, VASP's wall energies and barriers on the same structures lay within 3% of these. In 19 walls a search three times as wide changed no energy by over 0.1%, and lowered no barrier by over 3.4 mJ/m² (7%). In short cells of 17 wurtzites and PbTiO₃ the RPA's wall energies lay 3 to 14% over r²SCAN's, and its barriers within 9%. In AgI, CuI and CuBr its energies were 25 to 290% higher, and its barriers up to 41%. In nine fluorites its energies lay within 3%, but for the Pbca wall's, which were about 10 mJ/m² (35 to 71%) lower, and its barriers were up to 54% higher. In longer cells GaN's values moved by under 1%, and the energy and barrier of PbTiO₃'s 90° wall by 1.5 and 11%.", "series": ["The 180° wall on (11-20), the armchair inversion boundary, in bulk SiC that is strained across its polar axis, changing the biaxial strain"], "lab_check": "No measured barrier or binding energy was found, nor any directly measured wall energy, so those are unchecked. The main method met five of six marks on walls' structure and gap, which were set beforehand. At GaN's (10-10) wall one domain's Ga layers lie 7.5 pm along c from the other's N layers, against a measured 8 ± 1 (7% less), and the wall expands by 4.7 pm, against 0 ± 4, which is the miss (1.7% of the planes' spacing; Labat et al., doi:10.1021/acsnano.5b03857). That plane is lower than (11-20), as is seen. The gap there is unchanged within 0.4%, where luminescence suggests a fall of 0.55% (arXiv:1607.04036). That met its mark only barely, so small changes of a gap shouldn't be trusted. In GaN with 31% Sc, the steps between facing columns are 2% larger for the metals, and 15% smaller for N, than those imaged in a film that its authors modelled at that share (arXiv:2312.08645).", "wall_energy_mJ_per_m2": {"r²SCAN+rVV10": 443.7, "r²SCAN": 428.3, "PBEsol": 432.4, "LDA": 449.9, "HSE06": 444.3}, "barrier_to_one_step_mJ_per_m2": {"r²SCAN+rVV10": 502.4, "r²SCAN": 505.3, "PBEsol": 457.9, "LDA": 471.2, "HSE06": 511.1}, "agreement": "The methods agree on the sign of the wall's energy, and span 5% of the largest value. The methods agree on the sign of the barrier, and span 10% of the largest value.", "frame": "The wall lies in the xy plane, with the domain A above it and B below, and a step moves it upwards, so that B grows. From the non-polar parent, A's cations are shifted against its anions towards +x, and B's towards −x, and at a 90° wall both towards +z as well. A row is a line of atoms along x.", "in_r²SCAN+rVV10": {"single_domain": {"lattice_Å": {"a": 3.195, "c": 5.013}, "tensile_stress_GPa": {"a": 21.3, "c": 0.0}, "change_of_polarisation_as_the_wall_passes_by_Berry_phases_µC_per_cm2": 353.5}, "expansion_across_the_wall_pm": 4, "offset_of_A's_cation_lattice_from_B's_along_x_and_y_pm": [72, 0], "rows_across_the_wall": {"columns": "element, height above the wall (Å), shift along x (Å) from the middle of its three anions in the basal plane and the two along c", "rows": ["Si -5.6 -0.604", "Si -5.6 -0.604", "Si -4.0 -0.605", "Si -4.0 -0.605", "Si -2.4 -0.609", "Si -2.4 -0.609", "Si -0.8 -0.506", "Si -0.8 -0.506", "Si 0.8 0.506", "Si 0.8 0.506", "Si 2.4 0.609", "Si 2.4 0.609", "Si 4.0 0.605", "Si 4.0 0.605", "Si 5.6 0.604", "Si 5.6 0.604"]}, "bonds_and_charges": {"about": "An ion's neighbours are the counter-ions within 1.27 times the mean of its three shortest bonds.", "in_a_domain": {"Si": {"ions_by_number_of_neighbours": {"4": 2}, "shortest_mean_longest_bond_Å": [1.902, 1.931, 1.941], "least_and_most_Bader_charge": [2.82, 2.82]}, "C": {"least_and_most_Bader_charge": [-2.82, -2.82]}}, "within_2.9_Å_of_the_wall": {"Si": {"ions_by_number_of_neighbours": {"4": 8}, "shortest_mean_longest_bond_Å": [1.896, 1.924, 1.95], "least_and_most_Bader_charge": [2.83, 2.83]}, "C": {"least_and_most_Bader_charge": [-2.84, -2.82]}}, "the_same_at_the_top_of_the_step": {"Si": {"ions_by_number_of_neighbours": {"4": 8}, "shortest_mean_longest_bond_Å": [1.884, 1.935, 2.415], "least_and_most_Bader_charge": [2.64, 2.86]}, "C": {"least_and_most_Bader_charge": [-2.85, -2.69]}}}, "step": {"wall's_area_in_the_cell_Å2": 27.7, "images'_energies_meV": [0, 399, 873, 737, 548, 747, 873, 403, 0], "share_of_the_step's_dipole_by_formal_charges": [0.0, 0.12, 0.3, 0.4, 0.5, 0.61, 0.7, 0.88, 1.0], "furthest_move": "Si, by 0.72 Å", "order": "The cell's 2 moving rows go one after another.", "field_that_would_tilt_every_image_below_the_start_to_first_order_MV_per_cm": 33.0}}, "in_r²SCAN": {"lattice_Å": {"a": 3.198, "c": 5.018}, "tensile_stress_GPa": {"a": 21.2, "c": 0.0}, "change_of_polarisation_as_the_wall_passes_by_Berry_phases_µC_per_cm2": 353.0}, "in_PBEsol": {"lattice_Å": {"a": 3.199, "c": 5.009}, "tensile_stress_GPa": {"a": 20.3, "c": 0.0}, "change_of_polarisation_as_the_wall_passes_by_Berry_phases_µC_per_cm2": 351.0}, "band_edges": {"about": "On the k-mesh, with the potentials lined up in the middles of the domains.", "r²SCAN+rVV10": {"gap_of_a_single_domain_eV": 2.567, "gap_of_the_cell_with_walls_eV": 2.5, "shifts_of_its_valence_and_conduction_edges_eV": [0.09, 0.02]}, "HSE06": {"gap_of_a_single_domain_eV": 3.126, "gap_of_the_cell_with_walls_eV": 3.061, "shifts_of_its_valence_and_conduction_edges_eV": [0.09, 0.03]}}, "structure_in_r²SCAN+rVV10": {"about": "The atoms within 5.5 Å of the plane where the domains were joined, in Å.", "cell": [[5.013, 0.0, 0.0], [0.0, 5.535, 0.0], [0.0, 2.765, 24.048]], "atoms": ["Si -0.289 1.754 -4.013", "Si 2.218 3.598 -4.013", "C 0.316 3.599 -4.011", "C 2.822 1.753 -4.011", "Si -0.290 4.523 -2.412", "Si 2.216 0.829 -2.412", "C 0.320 0.827 -2.415", "C 2.827 4.525 -2.415", "Si -0.286 1.777 -0.844", "Si 2.221 3.575 -0.844", "C 0.317 3.589 -0.845", "C 2.823 1.764 -0.845", "Si 0.434 4.544 0.850", "Si 2.941 0.808 0.850", "C -0.169 0.821 0.851", "C 2.338 4.531 0.851", "Si 0.439 1.755 2.418", "Si 2.945 3.596 2.418", "C -0.172 3.594 2.421", "C 2.335 1.757 2.421", "Si 0.437 4.521 4.019", "Si 2.944 0.830 4.019", "C -0.167 0.831 4.018", "C 2.339 4.520 4.018"]}, "run_times": ["r²SCAN+rVV10 relaxation of the unit cell in our DFT code, with starts or steps proposed by the learned potential PET-MAD, and its Berry phases, 2 runs (4 atoms): 21 to 42 s each on 8 vCPUs (AMD EPYC).", "r²SCAN+rVV10 relaxations and elastic bands of a clean wall in our DFT code, with starts or steps proposed by the learned potential PET-MAD (60 atoms): 450 s on 16 vCPUs (AMD EPYC).", "r²SCAN+rVV10 single points in our DFT code, with a search for lower electronic states (60 atoms): 26 s on 16 vCPUs (AMD EPYC).", "LDA relaxation of the unit cell in our DFT code, with starts or steps proposed by the learned potential PET-MAD, and its Berry phases, 2 runs (4 atoms): 16 to 21 s each on 8 vCPUs (AMD EPYC).", "LDA single points in our DFT code, with a search for lower electronic states (60 atoms): 13 s on 16 vCPUs (AMD EPYC).", "HSE06 relaxation of the unit cell in our DFT code, with starts or steps proposed by the learned potential PET-MAD, 2 runs (4 atoms): 16 to 30 s each on 8 vCPUs (AMD EPYC).", "HSE06 single points in our DFT code, with a search for lower electronic states (60 atoms): 18 s on one H200.", "r²SCAN relaxation of the unit cell in our DFT code, with starts or steps proposed by the learned potential PET-MAD, and its Berry phases, 2 runs (4 atoms): 21 to 25 s each on 8 vCPUs (AMD EPYC).", "r²SCAN relaxations and elastic bands of a clean wall in our DFT code, with starts or steps proposed by the learned potential PET-MAD (60 atoms): 586 s on 16 vCPUs (AMD EPYC).", "r²SCAN single points in our DFT code, with a search for lower electronic states (60 atoms): 22 s on 16 vCPUs (AMD EPYC).", "PBEsol relaxation of the unit cell in our DFT code, with starts or steps proposed by the learned potential PET-MAD, and its Berry phases, 2 runs (4 atoms): 19 to 31 s each on 8 vCPUs (AMD EPYC).", "PBEsol relaxations and elastic bands of a clean wall in our DFT code, with starts or steps proposed by the learned potential PET-MAD (60 atoms): 373 s on 16 vCPUs (AMD EPYC).", "PBEsol single points in our DFT code, with a search for lower electronic states (60 atoms): 22 s on 16 vCPUs (AMD EPYC)."]}